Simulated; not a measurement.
{"formula": "Mg5Zn2Ga5", "space_group": "C2/m", "property": "plasma frequency and Fermi velocity", "method": {"name": "r²SCAN", "program": "The DFT code and BoltzTraP2 26.3.1", "known_error": "In our tests on 28 metals, its plasma frequencies missed the measured ones by 13% in the median and were mostly too high, most of all in the magnets Fe and FeSn, at 1.7 and 2.6 times the measured."}, "notes": ["BoltzTraP2 interpolated the bands from 5522 irreducible k-points. The sums over the Fermi surface are at 300 K, without spin–orbit coupling. The plasma frequency is Drude's, unscreened. All electrons are taken to have one mean free path λ, which isn't calculated. Correlations that make electrons heavier are left out."], "structure": {"cell": {"a": 14.252, "b": 4.277, "c": 9.308, "beta": 128.95}, "sites": [["Mg", "2a", 0, 0, 0], ["Mg", "4i", 0.0973, 0, 0.4093], ["Mg", "4i", 0.1839, 0, 0.8321], ["Zn", "4i", 0.3498, 0, 0.7532], ["Ga", "2d", 0, 0.5, 0.5], ["Ga", "4i", 0.2653, 0, 0.327], ["Ga", "4i", 0.4361, 0, 0.1446]], "relaxed_in": "r²SCAN", "starting_structure": "a calculated one from the Alexandria database"}, "values": {"plasma_frequency_eV": 6.52, "rms_fermi_velocity_1e5_m_per_s": 9.42, "resistivity_times_mean_free_path_1e-16_ohm_m2": 11.7, "lowest_plasma_frequency_eV": 6.31, "highest_plasma_frequency_eV": 6.83, "resistivity_times_mean_free_path_along_best_axis_1e-16_ohm_m2": 10.8, "resistivity_times_mean_free_path_along_worst_axis_1e-16_ohm_m2": 12.3}, "ground_state": {"method": "r²SCAN", "program": "dft", "energy_above_hull_meV_per_atom": 67, "magnetic_order": "none"}, "notes_on_the_results": {"notes": ["The plasma frequency is 6.83 eV at 14° from the normal to the ab plane, 6.39 along b and 6.31 at 14° from a, with a root mean square of 6.52. On their own k-mesh, these sums have 0.34 states per eV and atom at the Fermi level.", "The resistivity times λ is 10.8 × 10⁻¹⁶ Ω m² at 25° from the normal to the ab plane, 12.1 along b and 12.3 at 5° from [10−1], with a harmonic mean of 11.7."]}, "run_times": {"this_property": ["r²SCAN single point with band energies, 11 runs (12 atoms, 225 k-points): from 12 s (bands at 104 k-points) to 53 s (bands at 1,840 k-points) on 16 vCPUs, summing to 5.5 min.", "BoltzTraP2, band interpolation and Boltzmann transport, 4 runs (12 atoms, 7 bands): from 11 s (104 irreducible k-points) to 28 s (1,876 irreducible k-points) on 4 vCPUs (AMD EPYC), summing to 67 s.", "BoltzTraP2, band interpolation and Boltzmann transport (12 atoms, 7 bands, 5,522 irreducible k-points): 63 s on 32 vCPUs (AMD EPYC).", "Together these used 2.1 vCPU-hours."]}}